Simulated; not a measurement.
{"material": "AlN with Sc on 41.7% of the cation sites, as a (0001) film at -3% biaxial strain", "series": ["AlN with n Sc on cation sites, in a cell of 48 formula units, as a film at -3% strain: the number n changes", "AlN with 20 Sc on cation sites, in a cell of 48 formula units, as a film: the strain changes"], "method": "Plane-wave PAW DFT in our DFT code, with static nuclei, in a neutral periodic cell of 48 formula units, Al28Sc20N48. Structures were searched with the learned potential PET-MAD, which also proposed the steps, and relaxed on r²SCAN+rVV10's forces at the k-point (¼, ¼, ¼). Values in r²SCAN, PBEsol and LDA are each relaxed again in that functional, on its own lattice, and HSE06's are single points on the r²SCAN+rVV10 structures. Energies, gaps and charges are taken on four k-points that include Γ, after a search for lower electronic states, which also tries spin in the main method, and in the others if the gap is narrow. A gap is between the last filled and the first empty level there, a defect's included. The smooth cutoff is centred at 570 eV, or 510 eV in HSE06. The film is a bulk cell with no surfaces, whose plane is held at this strain from the same composition's stress-free wurtzite phase (positive is tensile). Its height is free. The cations are in one fixed quasi-random arrangement. Coordinations are Hoppe's effective ones, with their weighted bond lengths. The dopants' and vacancies' sites aren't searched again in the reversed state, so it can differ in energy. Uniform reversal is a climbing elastic band on which the columns of atoms along c are held in step. The atoms are otherwise free. A barrier is its top over the starting state. That top wasn't tested for a second unstable direction, so a lower way may lie beside it. The polarisation is half the charge that a reversal moves along c, by Berry phases. Those phases, and the images' and the reversed state's energies, are at (¼, ¼, ¼). The steepest slope is the field along c at which the band's own path would run downhill throughout. Nothing is relaxed in a field, so it only estimates the intrinsic coercive field. Real films switch by nuclei and moving walls, at lower fields. The free path holds no atoms, and its barrier depends on the cell's size. It was searched with PET-MAD, on which its way between the saddles rests. The other methods have only the saddle that is highest in the main one.", "known_errors": ["The checks against measurements give mean differences, for r²SCAN+rVV10 unless another method is named. Our marks were set beforehand. A value's is in brackets, and changes between compositions or stresses have to be within 50% of their size, with 80% going the right way.", "The polarisation, against the remanent one of AlScN, AlBN, AlYN, AlGdN, GaScN and ZnMgO films: 7% off on 15 values (mark 10%); the changes are 37% off; 6 of 6 go the right way. This met our marks.", "The steepest slope of a uniform reversal's energy against its polarisation, in stress-free cells, against alloy films' coercive fields: 4.0 times as large on 9 values (mark 50%). This missed our marks. In clamped AlScN it's 6 times. Films switch by nuclei and moving walls.", "That slope's relative changes, against those of coercive fields: the changes are 39% off; 12 of 14 go the right way. This met our marks.", "Barriers have no measured values. Other dopants weren't checked, nor the effects of vacancies.", "VASP's r²SCAN+rVV10 differs by 1% on 6 barriers (of 228 meV per formula unit on average).", "In undoped crystals, on 24 barriers (of 409 meV per formula unit on average), the differences from the RPA are 3% for r²SCAN+rVV10, 4% for r²SCAN, 8% for PBEsol, 4% for LDA and 2% for HSE06.", "The free path is searched twice, the second time harder, and the lower sound one is kept. ", "Our DFT code warns that the Berry phases' mesh is coarse, but 2×2×4 k-points changed 7 polarisations by 0.2% at most.", "Another quasi-random arrangement of the dopants changed 12 uniform barriers by 4% on average, and 19 meV per formula unit at most."], "starting_state": {"r²SCAN+rVV10": {"a_A": 3.209, "c_A": 5.184, "c_over_a": 1.616, "mean_u": 0.3824, "least_and_most_buckling_of_a_column_A": [0.44, 0.72], "volume_per_cation_site_A3": 23.11, "by_element": {"Al": {"coordination": 4.0, "bond_A": 1.894, "bader_charge_e": 2.49}, "Sc": {"coordination": 4.0, "bond_A": 2.054, "bader_charge_e": 1.86}, "N": {"coordination": 3.8, "bond_A": 1.943, "bader_charge_e": -2.23}}, "mean_stress_in_the_plane_GPa": -8.3}, "gap_eV": {"r²SCAN+rVV10": 3.8, "HSE06": 4.72}}, "uniform_reversal": {"by the layered hexagonal structure": {"motion": "Each buckled layer flattens, and buckles the other way.", "barrier_meV_per_formula_unit": {"r²SCAN+rVV10": 398.2, "r²SCAN": 417.3, "PBEsol": 337.2, "LDA": 314.0, "HSE06": 394.6}, "polarisation_uC_per_cm2": {"r²SCAN+rVV10": 123.4, "r²SCAN": 124.1, "PBEsol": 121.3, "LDA": 121.1}, "steepest_slope_as_a_field_there_and_back_MV_per_cm": {"r²SCAN+rVV10": [31.7, 31.8], "r²SCAN": [32.6, 32.7], "PBEsol": [27.9, 28.0], "LDA": [27.3, 27.5]}, "reversed_state's_energy_meV_per_formula_unit": {"r²SCAN+rVV10": -2.7, "r²SCAN": -2.5, "PBEsol": -2.4, "LDA": -2.7}, "r²SCAN+rVV10": {"anions'_mean_travel_against_the_cations_A": 1.217, "effective_charge_of_an_anion_over_that_travel_e": -2.92, "images": {"charge_switched_uC_per_cm2": [0.0, 6.3, 17.0, 33.9, 58.4, 88.8, 123.1, 157.6, 188.3, 212.9, 229.9, 240.4, 246.7], "energy_meV_per_formula_unit": [0.0, 15.4, 61.1, 137.9, 244.6, 351.0, 397.7, 350.5, 243.2, 135.8, 58.5, 12.7, -2.7], "largest_force_left_eV_per_A": 0.06}}, "top": {"r²SCAN+rVV10": {"a_A": 3.209, "c_A": 4.638, "c_over_a": 1.445, "mean_u": 0.4996, "least_and_most_buckling_of_a_column_A": [0.0, 0.01], "volume_per_cation_site_A3": 20.68, "by_element": {"Al": {"coordination": 3.2, "bond_A": 1.799, "bader_charge_e": 2.51}, "Sc": {"coordination": 3.9, "bond_A": 1.995, "bader_charge_e": 1.84}, "N": {"coordination": 3.2, "bond_A": 1.858, "bader_charge_e": -2.23}}, "mean_stress_in_the_plane_GPa": -43.8}, "gap_eV": {"r²SCAN+rVV10": 1.65, "HSE06": 2.37}}}}, "lowest_free_path_found": {"search": "PET-MAD relaxed 10 paths, towards 1 reversed state. The one that was kept, by its r²SCAN+rVV10 top, began as the route by the layered hexagonal structure, taken by single columns. It has 24 high summits in PET-MAD, of which r²SCAN+rVV10 refined 1.", "barrier_meV_per_formula_unit": {"r²SCAN+rVV10": 67.9, "r²SCAN": 62.3, "PBEsol": 65.9, "LDA": 70.6, "HSE06": 59.6}, "r²SCAN+rVV10": {"barrier_eV_per_cell": 3.26, "barrier_over_the_lowest_uniform_one": 0.17, "columns_at_the_top": {"under a fifth of the way": 7, "on their way": 1, "over four fifths of the way": 16}}, "top": {"r²SCAN+rVV10": {"a_A": 3.209, "c_A": 5.323, "c_over_a": 1.659, "mean_u": 0.5445, "least_and_most_buckling_of_a_column_A": [-0.79, 0.76], "volume_per_cation_site_A3": 23.73, "by_element": {"Al": {"coordination": 3.9, "bond_A": 1.886, "bader_charge_e": 2.49}, "Sc": {"coordination": 3.9, "bond_A": 2.055, "bader_charge_e": 1.87}, "N": {"coordination": 3.7, "bond_A": 1.938, "bader_charge_e": -2.23}}, "mean_stress_in_the_plane_GPa": -7.9}, "gap_eV": {"r²SCAN+rVV10": 3.58, "HSE06": 4.39}}}, "changes": {"from": "AlN with Sc on 41.7% of the cation sites, as a (0001) film at 0% biaxial strain", "the barrier to uniform reversal by the layered hexagonal structure, in meV per formula unit": {"r²SCAN+rVV10": 228.5, "r²SCAN": 229.4, "PBEsol": 215.2, "LDA": 213.4, "HSE06": 225.4, "methods_agree_on_the_sign": "yes"}, "the barrier on the lowest free path found, in meV per formula unit": {"r²SCAN+rVV10": 11.5, "r²SCAN": 7.0, "PBEsol": 14.1, "LDA": 21.1, "HSE06": 6.3, "methods_agree_on_the_sign": "yes"}, "the polarisation that reverses by the layered hexagonal structure, in μC/cm²": {"r²SCAN+rVV10": 21.0, "r²SCAN": 19.6, "PBEsol": 23.0, "LDA": 26.0, "methods_agree_on_the_sign": "yes"}}, "r²SCAN+rVV10_structure_at_the_top_by_the_layered_hexagonal_structure": {"cell_A": [[9.626, 0.0, 0.0], [0.0, 11.115, 0.0], [0.0, 0.0, 9.276]], "fractional_positions": {"Al": "0.0020 0.0119 0.9541; 0.1577 0.2424 0.9653; 0.9949 0.0040 0.4844; 0.1578 0.2468 0.4768; 0.9897 0.1698 0.7134; 0.1518 0.4134 0.7179; 0.0017 0.6762 0.2175; 0.1705 0.9253 0.2312; 0.9908 0.5002 0.4723; 0.9944 0.6665 0.7193; 0.1659 0.9244 0.7103; 0.3361 0.1650 0.2179; 0.4956 0.4096 0.2231; 0.5082 0.2480 0.4778; 0.5019 0.7434 0.9681; 0.5072 0.9187 0.2270; 0.5113 0.9161 0.7151; 0.8348 0.2521 0.9763; 0.6813 0.0012 0.4775; 0.8319 0.2515 0.4680; 0.6769 0.1626 0.7235; 0.8346 0.4148 0.7149; 0.6661 0.4998 0.9634; 0.8417 0.9127 0.2224; 0.6721 0.4989 0.4780; 0.8338 0.7508 0.4736; 0.6745 0.6688 0.7176; 0.8411 0.9159 0.7172", "Sc": "0.9996 0.1564 0.2255; 0.1566 0.4073 0.2237; 0.9923 0.4962 0.9657; 0.1617 0.7656 0.9690; 0.1534 0.7557 0.4713; 0.3422 0.9979 0.9699; 0.5045 0.2508 0.9696; 0.3420 0.0094 0.4713; 0.3285 0.1701 0.7227; 0.5082 0.4169 0.7178; 0.3271 0.4951 0.9694; 0.3292 0.6660 0.2213; 0.3284 0.4857 0.4722; 0.5068 0.7507 0.4745; 0.3290 0.6701 0.7209; 0.6776 0.9947 0.9657; 0.6661 0.1610 0.2254; 0.8267 0.4234 0.2264; 0.8301 0.7514 0.9658; 0.6668 0.6666 0.2216", "N": "0.0016 0.9851 0.2258; 0.1761 0.2337 0.2295; 0.9923 0.1658 0.4722; 0.1420 0.4080 0.4651; 0.0010 0.0068 0.7130; 0.1459 0.2537 0.7124; 0.9933 0.1705 0.9667; 0.1582 0.3990 0.9756; 0.9979 0.5193 0.2171; 0.1571 0.7639 0.2227; 0.9849 0.6593 0.4831; 0.1597 0.9331 0.4731; 0.9948 0.5007 0.7216; 0.1497 0.7623 0.7173; 0.0015 0.6669 0.9543; 0.1593 0.9382 0.9678; 0.3428 0.0014 0.2234; 0.4899 0.2507 0.2191; 0.3344 0.1878 0.4805; 0.5170 0.4090 0.4815; 0.3401 0.9881 0.7182; 0.5167 0.2399 0.7269; 0.3217 0.1727 0.9605; 0.5079 0.4232 0.9593; 0.3367 0.4885 0.2233; 0.4960 0.7614 0.2289; 0.3273 0.6629 0.4729; 0.5204 0.9262 0.4777; 0.3159 0.4895 0.7182; 0.5148 0.7519 0.7124; 0.3371 0.6727 0.9670; 0.5098 0.8997 0.9635; 0.6764 0.9833 0.2221; 0.8342 0.2524 0.2294; 0.6705 0.1640 0.4689; 0.8320 0.4145 0.4715; 0.6767 0.9998 0.7208; 0.8305 0.2525 0.7138; 0.6816 0.1676 0.9776; 0.8164 0.4096 0.9696; 0.6462 0.4942 0.2254; 0.8441 0.7550 0.2195; 0.6815 0.6596 0.4654; 0.8390 0.9138 0.4829; 0.6841 0.5092 0.7158; 0.8329 0.7528 0.7205; 0.6560 0.6578 0.9730; 0.8563 0.9217 0.9572"}}, "run_times": ["one route's r²SCAN+rVV10 relaxations and elastic bands in our DFT code, with starts and steps from PET-MAD (96 atoms): 658 s on 8 vCPUs (AMD EPYC).", "a search for paths with PET-MAD, and its r²SCAN+rVV10 saddles in our DFT code, 2 runs (96 atoms): 2,484 to 5,268 s each on 16 vCPUs (AMD EPYC).", "r²SCAN+rVV10 single points in our DFT code, with a search for lower electronic states and Bader charges (96 atoms): 265 s on 16 vCPUs (AMD EPYC).", "the phases, bands and saddle relaxed again in r²SCAN, in our DFT code, with steps from PET-MAD (96 atoms): 599 s on 8 vCPUs (AMD EPYC).", "r²SCAN single points in our DFT code, with a search for lower electronic states (96 atoms): 122 s on 16 vCPUs (AMD EPYC).", "the phases, bands and saddle relaxed again in PBEsol, in our DFT code, with steps from PET-MAD (96 atoms): 441 s on 8 vCPUs (AMD EPYC).", "PBEsol single points in our DFT code, with a search for lower electronic states (96 atoms): 42 s on 16 vCPUs (AMD EPYC).", "the phases, bands and saddle relaxed again in LDA, in our DFT code, with steps from PET-MAD (96 atoms): 566 s on 8 vCPUs (AMD EPYC).", "LDA single points in our DFT code, with a search for lower electronic states (96 atoms): 21 s on 16 vCPUs (AMD EPYC).", "HSE06 single points in our DFT code, with a search for lower electronic states (96 atoms): 28 s on one H100.", "r²SCAN+rVV10 single points in our DFT code, with a search for lower electronic states and Berry phases (96 atoms): 309 s on 16 vCPUs (AMD EPYC).", "r²SCAN single points in our DFT code, with a search for lower electronic states and Berry phases (96 atoms): 295 s on 16 vCPUs (Intel Xeon).", "PBEsol single points in our DFT code, with a search for lower electronic states and Berry phases (96 atoms): 83 s on 16 vCPUs (Intel Xeon).", "LDA single points in our DFT code, with a search for lower electronic states and Berry phases (96 atoms): 66 s on 16 vCPUs (Intel Xeon)."]}